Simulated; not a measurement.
{"formula": "Cr2AgAu9", "space_group": "P4/mmm", "property": "Bader charges", "method": {"name": "r²SCAN, with Bader's analysis of the density", "program": "our DFT code", "known_error": "In our tests on over 100 crystals, our DFT code's and VASP's mean charges of an element differed by 0.01 e in the median, and by about 0.3 e at most, in perchlorates, where our DFT code's match a calculation with all the electrons."}, "notes": ["Sites are numbered by element in the order of the structure's list, and are given only where an element's atoms differ by 0.05 e or more.", "A Bader charge is not an oxidation state: in a salt it's usually smaller, and in an alloy it also counts how the atoms share the space.", "Our own script averages the atoms' charges, and gives any maximum of the density on a bond between two like atoms of a non-metal or metalloid to those atoms.", "Electrons between the atoms, as in an electride, count as an atom's unless the density has a maximum there.", "The values leave out spin–orbit coupling.", "The remaining notes are on the crystal's structure and ground state.", "r²SCAN puts the magnetic metals Cr, Fe and Co too low in energy beside many of their compounds, so one that has been made can seem unstable, most of all where that element is among its competing phases.", "r²SCAN can give a metal moments that are too large, or that the real one lacks, and can choose the wrong order."], "values": {"mean_charges_e": {"Cr": 1.01, "Ag": 0.28, "Au": -0.26}, "charges_of_unlike_sites_e": {"Au1": -0.12, "Au2": -0.34, "Au3": -0.31, "Au4": -0.22}, "mean_basin_volumes_Å3": {"Cr": 11.4, "Ag": 15.3, "Au": 18.7}}, "structure": {"cell": {"a": 4.1, "c": 12.266}, "sites": [["Cr", "2g", 0, 0, 0.3336], ["Ag", "1a", 0, 0, 0], ["Au", "1c", 0.5, 0.5, 0], ["Au", "2e", 0, 0.5, 0.5], ["Au", "2h", 0.5, 0.5, 0.3345], ["Au", "4i", 0, 0.5, 0.1699]], "relaxed_in": "r²SCAN", "starting_structure": "a calculated one from the Alexandria database"}, "ground_state": {"method": "r²SCAN", "program": "our DFT code", "energy_above_hull_meV_per_atom": 18, "magnetic_order": "ferromagnetic"}, "run_times": {"this_property": ["Our DFT code, r²SCAN single point with Bader charges (12 atoms, 432 k-points, spin-polarised): 37 s on 16 vCPUs (Intel Xeon)."]}}